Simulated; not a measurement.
{"formula": "CaTmAgTe3", "space_group": "P2_1/m", "property": "effective masses", "method": {"name": "r²SCAN+rVV10 without spin–orbit coupling or phonons, as the bare bands' conductivity masses, averaged over each edge's carriers at 300 K", "program": "Our DFT code and BoltzTraP2 26.3.1", "known_error": "We have no test with 4f electrons in the core, and in our tests against HSE06 with spin–orbit coupling, r²SCAN's mean masses were 8% off for the electrons of 12 semiconductors and 13% off for the holes of nine, which were mostly too light."}, "notes": ["A carrier's mass is the harmonic mean over directions.", "The distance to the next band is the least at one k-point, among the states within 0.1 eV of the edge.", "Spin–orbit coupling on its heavy atoms can change the masses markedly.", "Real 4f levels, which are left out, can lie within the gap, and then take the place of a band edge.", "Coordinates of k are in the reciprocal axes of the conventional cell.", "The remaining notes are on the crystal's structure and ground state.", "Tm is calculated as trivalent, with its 4f electrons held in the core, so their moment and levels are left out. Its PAW file is pslibrary's, regenerated with an added f projector that was set by agreement with VASP.", "Tm's empty 4f level may really lie below the conduction band, and narrow the gap.", "r²SCAN+rVV10 puts Cu's and Ag's filled d levels too high, so such a compound's gap is typically 0.6 to 1.1 eV too narrow, and can close.", "With spin–orbit coupling a gap in r²SCAN+rVV10 is usually too narrow, so it needn't be nearer the real one than the gap without.", "The ground state's values with spin–orbit coupling are our DFT code's without it, plus the changes that VASP finds in r²SCAN, since our DFT code can't add it with our PAW files that hold 4f electrons in the core."], "caution": "The crystal's structure or ground state is in some doubt; see the notes after the results.", "values": {"electron_mass_mₑ": 0.36, "electron_masses_by_direction_mₑ": {"at 5° from a": 0.22, "along b": 0.3, "at 5° from the normal to the ab plane": 1.6}, "electron_density_of_states_mass_mₑ": 0.46, "effective_density_of_conduction_states_at_300_K_per_cm3": 7.8e+18, "conduction_bottom_at": "zone-boundary point k = (0, 0, 0.5)", "distance_to_the_next_conduction_band_eV": 0.28, "hole_mass_mₑ": 0.42, "hole_masses_by_direction_mₑ": {"along b": 0.18, "normal to the bc plane": 1.1, "along c": 2.3}, "hole_density_of_states_mass_mₑ": 0.69, "effective_density_of_valence_states_at_300_K_per_cm3": 1.4e+19, "valence_top_at": "Γ", "distance_to_the_next_valence_band_eV": 0.11}, "structure": {"cell": {"a": 8.363, "b": 4.262, "c": 10.077, "beta": 103.76}, "sites": [["Ag", "2e", 0.0833, 0.25, 0.0837], ["Ca", "2e", 0.212, 0.25, 0.7746], ["Tm", "2e", 0.6817, 0.25, 0.6708], ["Te", "2e", 0.0731, 0.25, 0.3575], ["Te", "2e", 0.5813, 0.25, 0.3551], ["Te", "2e", 0.7178, 0.25, 0.9768]], "relaxed_in": "r²SCAN+rVV10", "starting_structure": "a calculated one from the Alexandria database"}, "ground_state": {"method": "r²SCAN+rVV10", "program": "our DFT code", "energy_above_hull_meV_per_atom": 5, "magnetic_order_without_4f_moments": "none"}, "notes_on_the_results": {"notes": ["The remaining notes are on the crystal's structure and ground state.", "The ground state's band edges weren't searched for again with spin–orbit coupling, so its gap with that may be too wide."]}, "run_times": {"this_property": ["Our DFT code, r²SCAN+rVV10 single point with band energies, 6 runs (12 atoms, 60 k-points): from 14 s (bands at 48 k-points) to 43 s (bands at 254 k-points) on 16 vCPUs (Intel Xeon), summing to 2.7 min.", "BoltzTraP2, band interpolation and Boltzmann transport (12 atoms, 5 bands, 659 irreducible k-points): 24 s on 4 vCPUs (AMD EPYC).", "Together these used 45 vCPU-minutes."]}}